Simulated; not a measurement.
{"formula": "Y2ZnAl2", "space_group": "P4/mbm", "property": "electric field gradients and quadrupole couplings", "method": {"name": "r²SCAN", "program": "dft", "known_error": "In our tests on 74 crystals, 83 quadrupole couplings of various elements lay typically 10% from the measured ones, and within 25% four times in five, though small ones can be far off."}, "notes": ["The gradients are for atoms at rest. Vzz is the tensor's principal value of largest size. A coupling is the size of eQVzz/h, for the isotope's tabulated quadrupole moment Q (Stone, IAEA, INDC(NDS)-0833, 2021)."], "caution": "Some of these results are doubtful; see the notes after them.", "structure": {"cell": {"a": 6.873, "c": 4.708}, "sites": [["Y", "4g", 0.1699, 0.6699, 0], ["Zn", "2b", 0, 0, 0.5], ["Al", "4h", 0.3639, 0.8639, 0.5]], "relaxed_in": "r²SCAN", "starting_structure": "a calculated one from the Alexandria database"}, "values": {"sites": {"Y": {"Vzz_1e21_V_per_m2": -6.39, "asymmetry": 0.34}, "Zn": {"Vzz_1e21_V_per_m2": -0.59, "asymmetry": 0.0, "isotope": "67Zn", "quadrupole_coupling_size_MHz": 1.74, "highest_NQR_line_MHz": 0.522}, "Al": {"Vzz_1e21_V_per_m2": -3.06, "asymmetry": 0.46, "Vzz_axis": "along c", "isotope": "27Al", "quadrupole_coupling_size_MHz": 10.9, "highest_NQR_line_MHz": 3.13}}}, "ground_state": {"method": "r²SCAN", "program": "dft", "energy_above_hull_meV_per_atom": 68, "magnetic_order": "none"}, "notes_on_the_results": {"notes": ["By Löwdin's projections, Al's p orbital along the axis of Vzz holds 1.02 electrons, and the two across it 0.81 each on average. These counts move charge from anions to cations, so they compare only between sites with like neighbours, and to about 0.03 electron. In our tests such counts followed large changes of a gradient, but not always those of about 10%.", "At Y and Zn, a coarser mesh of k-points may change the gradient by up to a quarter, or by 0.04 × 10²¹ V/m² where it is small.", "The remaining notes are on the crystal's structure and ground state.", "The crystal lies 68 meV per atom above another structure of this formula, one from Alexandria in space group C2/m."]}, "run_times": {"this_property": ["r²SCAN single point with electric field gradients, 2 runs (10 atoms): 6 s (882 k-points) and 11 s (1,764 k-points) on 16 vCPUs (AMD EPYC).", "r²SCAN single point (10 atoms, 384 k-points): 17 s on 4 vCPUs (AMD EPYC).", "Together these used 5.7 vCPU-minutes."]}}